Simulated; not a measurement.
{"formula": "CaMg2As2", "space_group": "P-3m1", "property": "Bader charges", "method": {"name": "r²SCAN, with Bader's analysis of the density", "program": "our DFT code", "known_error": "In our tests on over 100 crystals, our DFT code's and VASP's mean charges of an element differed by 0.01 e in the median, and by about 0.3 e at most, in perchlorates, where our DFT code's match a calculation with all the electrons."}, "notes": ["A Bader charge is not an oxidation state: in a salt it's usually smaller, and in an alloy it also counts how the atoms share the space.", "Our own script averages the atoms' charges, and gives any maximum of the density on a bond between two like atoms of a non-metal or metalloid to those atoms.", "The remaining notes are on the crystal's structure and ground state.", "The gap in r²SCAN is typically 20 to 30% too narrow, by our tests."], "structure": {"cell": {"a": 4.347, "c": 7.116}, "sites": [["Ca", "1a", 0, 0, 0], ["Mg", "2d", "1/3", "2/3", 0.3662], ["As", "2d", "1/3", "2/3", 0.7493]], "relaxed_in": "r²SCAN", "starting_structure": "a measured one from the Crystallography Open Database"}, "values": {"mean_charges_e": {"Ca": 1.46, "Mg": 1.59, "As": -2.33}, "mean_basin_volumes_Å3": {"Ca": 14.5, "Mg": 6.8, "As": 44.2}}, "ground_state": {"method": "r²SCAN", "program": "our DFT code", "energy_above_hull_meV_per_atom": 0, "magnetic_order": "none"}, "run_times": {"this_property": ["Our DFT code, r²SCAN single point with Bader charges (5 atoms, 450 k-points): 4 s on 4 vCPUs (AMD EPYC)."]}}